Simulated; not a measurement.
{"formula": "Tl2GeSe3", "space_group": "P-1", "property": "point defect", "of": {"defect": "interstitial H"}, "method": {"name": "HSE06 supercell at one k-point, with the atoms held where r²SCAN+rVV10 left them after a search in PBEsol, and corrected for its size", "program": "VASP 6.6.1, with our DFT code for the band gap and the permittivities, and pydefect 0.10.1 for the correction", "known_error": "Hydrogen's levels were 0.09 eV from measured ones on average in eight semiconductors."}, "notes": ["Charges from +1 to −1 were calculated, in a supercell of 48 atoms whose images lie 11.2 Å apart. There, at one mean-value k-point, away from Γ, VASP relaxed twelve defect structures with PBEsol, and then, with r²SCAN+rVV10, the best at each charge that the defect held. A relaxation stops, often at its first step in the second functional, once it is predicted to gain under 4 meV more in the first or 8 meV in the second, and that gain is counted. One that runs out of steps may have up to 50 meV left. The size correction (after Kumagai and Oba) uses a static permittivity of 15 to 28 by axis.", "Only its likeliest places were calculated, so a lower one may have been missed. Only the nearest neighbours are listed, so longer bonds may be left out.", "The remaining notes are on the crystal's structure and ground state.", "The gap in r²SCAN+rVV10 is typically 20 to 30% too narrow, by our tests."], "values": {"host_band_gap_eV": 1.6, "stable_charges": [1, -1], "transition_levels": [{"charges": "+1/-1", "above_valence_band_eV": 0.99, "below_conduction_band_eV": 0.61}]}, "structure": {"cell": {"a": 6.893, "b": 6.885, "c": 8.728, "alpha": 91.09, "beta": 110.97, "gamma": 113.61}, "sites": [["Tl", "2i", 0.1126, 0.4422, 0.3322], ["Tl", "2i", 0.2503, 0.1778, 0.8938], ["Ge", "2i", 0.4318, 0.0483, 0.3126], ["Se", "2i", 0.2245, 0.9656, 0.4932], ["Se", "2i", 0.2357, 0.7755, 0.0794], ["Se", "2i", 0.4842, 0.6025, 0.7353]], "relaxed_in": "r²SCAN+rVV10", "starting_structure": "a calculated one from the Materials Project"}, "ground_state": {"method": "r²SCAN+rVV10", "program": "our DFT code", "energy_above_hull_meV_per_atom": 0, "magnetic_order": "none"}, "notes_on_the_results": {"notes": ["VASP then ran HSE06 on three of the defect's structures and on the perfect cell, with the atoms held. Those are the states that were stable in r²SCAN or might become so, and the hybrid hasn't tested any other charge. The valence-band top is the perfect cell's highest level, moved by r²SCAN's step from its k-point to the true top, and the gap of 1.6 eV is HSE06's by our DFT code. These values leave out spin–orbit coupling, which narrows the ground state's gap by 0.04 eV.", "As the Fermi level rises through the gap, the defect's charge goes from +1 to −1. (+1/−1) lies 0.99 eV above the valence-band top and 0.61 eV below the conduction-band bottom. It takes more than one electron at once (negative U), and there the charge 0 lies 0.60 eV higher by a hydrogen-like estimate.", "Counting from the valence-band top, the study from r²SCAN+rVV10's energies, in the same gap, has (+1/−1) at 0.83 eV.", "At a charge of +1, it has 1 Se at 1.48 Å. At a charge of −1, it has 1 Ge at 1.58 Å, and one Ge atom has moved 1.1 Å towards it."]}, "run_times": {"this_property": ["Our DFT code, r²SCAN single point (12 atoms, 36 k-points): 15 s on 4 vCPUs (AMD EPYC).", "Our DFT code, r²SCAN single point (12 atoms, 120 k-points): 12 s on 16 vCPUs (AMD EPYC).", "Our DFT code, r²SCAN single point with band energies, 3 runs (12 atoms, 36 k-points): from 11 s (bands at 75 k-points) to 15 s (bands at 106 k-points) on 16 vCPUs (AMD EPYC), summing to 39 s.", "Our DFT code, HSE06 single point with band energies (12 atoms, 48 k-points, bands at 5 k-points): 2.6 min on 32 vCPUs (Intel Xeon).", "Our DFT code, r²SCAN single point with band energies (12 atoms, 60 k-points, bands at 4 k-points): 34 s on 4 vCPUs (Intel Xeon).", "Our DFT code, r²SCAN DFPT Γ-point phonons, permittivity and Born charges with their ground state (12 atoms, 80 k-points, 180-point k-mesh for the density and further k-points of its own for the field's response): 2.4 min on 16 vCPUs (AMD EPYC).", "Our DFT code, r²SCAN DFPT Γ-point phonons with their ground state (12 atoms, 280 k-points): 3.2 min on 16 vCPUs (AMD EPYC).", "pydefect, finite-size charge corrections, 14 runs: 2 to 3 s each on 4 vCPUs (Intel Xeon), summing to 34 s.", "Its runs, timed or not, include those on the perfect crystal, and the semilocal search for the defect's structures."]}}